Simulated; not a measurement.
{"formula": "Pd5InBi2", "space_group": "I4/mmm", "property": "electric field gradients and quadrupole couplings", "method": {"name": "r²SCAN", "program": "our DFT code", "known_error": "In our tests on 74 crystals, 83 quadrupole couplings of various elements lay typically 10% from the measured ones, and within 25% four times in five, though small ones can be far off."}, "notes": ["The gradients are for atoms at rest. Vzz is the tensor's principal value of largest size. A coupling is the size of eQVzz/h, for the isotope's tabulated quadrupole moment Q (Stone, IAEA, INDC(NDS)-0833, 2021, and for Bi arXiv:2503.19488). A site's number counts its element's sites in the structure's order. The gradients are calculated with harder PAW data than usual, which can change the gradients at elements other than Bi by about a tenth.", "Spin–orbit coupling is left out, which can move the gradients at and beside In and Bi. In our tests it moved some heavy elements' by next to nothing, and Bi's in Bi₂Se₃ by over half."], "caution": "Some of these results are doubtful; see the notes after them.", "values": {"sites": {"Pd1": {"Vzz_1e21_V_per_m2": 3.83, "asymmetry": 0.0, "isotope": "105Pd", "quadrupole_coupling_size_MHz": 61.1, "highest_NQR_line_MHz": 18.3}, "Pd2": {"Vzz_1e21_V_per_m2": 3.29, "asymmetry": 0.61, "isotope": "105Pd", "quadrupole_coupling_size_MHz": 52.6, "highest_NQR_line_MHz": 14.8}, "In": {"Vzz_1e21_V_per_m2": 7.43, "asymmetry": 0.0, "isotope": "115In", "quadrupole_coupling_size_MHz": 139, "highest_NQR_line_MHz": 23.1}, "Bi": {"Vzz_1e21_V_per_m2": -11.3, "asymmetry": 0.0, "Vzz_axis": "along c (towards a neighbouring Pd)", "isotope": "209Bi", "quadrupole_coupling_size_MHz": 115, "highest_NQR_line_MHz": 19.2}}}, "structure": {"cell": {"a": 4.733, "c": 13.317}, "sites": [["Pd", "2a", 0, 0, 0], ["Pd", "8g", 0, 0.5, 0.1115], ["In", "2b", 0, 0, 0.5], ["Bi", "4e", 0, 0, 0.2304]], "relaxed_in": "r²SCAN", "starting_structure": "a calculated one from the Alexandria database"}, "ground_state": {"method": "r²SCAN", "program": "our DFT code", "energy_above_hull_meV_per_atom": 108, "magnetic_order": "none"}, "notes_on_the_results": {"notes": ["By Löwdin's projections, Bi's p orbital along the axis of Vzz holds 1.07 electrons, and the two across it 0.99 each on average. These counts move charge from anions to cations, so they compare only between sites with like neighbours, and to about 0.03 electron. In our tests an imbalance of under 0.2 electron followed the gradient poorly.", "The gradient at Pd1 and Pd2 is what is left of large parts that cancel. In our repeats of gradients over 0.3 × 10²¹ V/m² that passed our other checks, our DFT code's and VASP's sizes differed by over a quarter at 3 of 36 sites of Pd and 12 of 55 of Pt.", "At Pd1, Pd2 and In, a coarser mesh of k-points may change the gradient by up to a quarter, or by 0.04 × 10²¹ V/m² where it is small."]}, "run_times": {"this_property": ["Our DFT code, r²SCAN single point with electric field gradients (8 atoms, 3,087 k-points, 800 eV cutoff): 47 s on 16 vCPUs (Intel Xeon).", "Our DFT code, r²SCAN single point with electric field gradients (8 atoms, 1,600 k-points, 800 eV cutoff): 62 s on 4 vCPUs (AMD EPYC).", "Our DFT code, r²SCAN single point (8 atoms, 576 k-points): 14 s on 4 vCPUs (AMD EPYC).", "Together these used 18 vCPU-minutes."]}}